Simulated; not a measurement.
{"formula": "K2Tm(CO3)(PO4)", "space_group": "P2_1/m", "property": "band gap", "method": {"name": "HSE06, without phonons or spin–orbit coupling", "program": "our DFT code"}, "notes": ["Real 4f levels can lie within the gap, and absorb light below it.", "Coordinates of k are in the reciprocal axes of the conventional cell.", "The remaining notes are on the crystal's structure and ground state.", "Tm is calculated as trivalent, with its 4f electrons held in the core, so their moment and levels are left out. Its PAW file is pslibrary's, regenerated with an added f projector that was set by agreement with VASP.", "Tm's empty 4f level may really lie below the conduction band, and narrow the gap."], "structure": {"cell": {"a": 5.647, "b": 6.994, "c": 9.961, "beta": 89.9}, "sites": [["K", "4f", 0.2558, 0.0197, 0.2185], ["Tm", "2e", 0.2067, 0.25, 0.6253], ["C", "2e", 0.2588, 0.25, 0.8932], ["P", "2e", 0.7144, 0.25, 0.4344], ["O", "2e", 0.0504, 0.25, 0.8374], ["O", "2e", 0.2916, 0.25, 0.0167], ["O", "2e", 0.4352, 0.25, 0.8065], ["O", "2e", 0.4405, 0.25, 0.4491], ["O", "2e", 0.8284, 0.25, 0.5759], ["O", "4f", 0.2071, 0.5683, 0.6406]], "relaxed_in": "r²SCAN", "starting_structure": "a calculated one from the Materials Project"}, "values": {"band_gap_eV": 6.29, "gap_type": "indirect", "valence_top_at": "zone-boundary point k = (0.5, 0, 0)", "conduction_bottom_at": "Γ", "least_direct_gap_eV": 6.36, "least_direct_gap_at": "Γ"}, "ground_state": {"method": "r²SCAN", "program": "our DFT code", "energy_above_hull_meV_per_atom": 46, "band_gap_eV": 5.14, "magnetic_order_without_4f_moments": "none"}, "notes_on_the_results": {"on_the_method": {"known_error": "In our tests on 19 crystals other than halides to which it gave over 6 eV, HSE06 missed the measured gap, mostly an edge of absorption, by 0.65 eV on average, and was usually too narrow."}}, "run_times": {"this_property": ["Our DFT code, HSE06 single point with band energies (24 atoms, 18 k-points, bands at 6 k-points): 3.6 min on 16 vCPUs (Intel Xeon)."]}}